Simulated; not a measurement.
{"formula": "ScNiSb2", "space_group": "P4/nmm", "property": "relaxed structure and formation energy", "method": {"name": "r²SCAN", "program": "dft", "known_error": "On compounds other than oxides and halides in our tests, it missed measured formation enthalpies by 0.06 eV per atom and volumes by 1.6% on average. Its competing phases and elements may have used any of our builds. Put on one zero, their energies agreed within 0.13 meV per atom in nine of ten, but about one magnetic run in fifty ended in another state."}, "notes": ["A learned potential took the relaxation's first steps, and DFT finished it. No distortion of lower symmetry was looked for, except any that an order of spins or orbitals brings, so the crystal may be unstable against one.", "The values with spin–orbit coupling rest on a further run, with no atom moved. All the others leave it out.", "The hull is built from a list of measured and predicted phases of these elements, in the same method. Most of those were relaxed by a learned potential and then loosely by DFT, which in a few left the potential's cell as it was.", "In our tests the cohesive energies of 22 transition metals missed by 0.4 eV per atom on average, and a compound carries its elements' errors in proportion.", "The states at the Fermi level are averaged over about 0.1 eV.", "A label such as Sb1 counts that element's sites, in the structure's order.", "The formation energy is relative to hcp Sc (ferromagnetic in r²SCAN, unlike the real metal; the moments lower that metal by about 40 meV per Sc atom), ferromagnetic fcc Ni and rhombohedral Sb.", "Our list of phases has no other structure of this formula, so none was compared."], "structure": {"origin_choice": 2, "cell": {"a": 4.26, "c": 8.967}, "sites": [["Sc", "2c", 0.25, 0.25, 0.2382], ["Ni", "2a", 0.75, 0.25, 0], ["Sb", "2b", 0.75, 0.25, 0.5], ["Sb", "2c", 0.25, 0.25, 0.8513]], "relaxed_in": "r²SCAN", "before_relaxation": {"source": "a calculated one from the Alexandria database", "space_group": "P4/nmm", "origin_choice": 2, "cell": {"a": 4.276, "c": 9.011}, "sites": [["Sc", "2c", 0.25, 0.25, 0.2364], ["Ni", "2a", 0.75, 0.25, 0], ["Sb", "2b", 0.75, 0.25, 0.5], ["Sb", "2c", 0.25, 0.25, 0.8463]]}}, "values": {"formation_energy_eV_per_atom": -0.581, "energy_above_hull_meV_per_atom": 159, "cohesive_energy_eV_per_atom": 4.02, "band_gap_eV": 0.0, "states_at_fermi_level_per_eV_per_atom": 0.59, "unenhanced_sommerfeld_coefficient_mJ_per_K2_per_mol_of_atoms": 1.39, "density_g_per_cm3": 7.08, "volume_Å3_per_atom": 20.34, "magnetic_order": "none", "formation_energy_with_spin_orbit_eV_per_atom": -0.579, "band_gap_with_spin_orbit_eV": 0.0, "states_at_fermi_level_with_spin_orbit_per_eV_per_atom": 0.59, "dimensions_of_bonding": 3, "is_polar": false, "nearest_neighbours_Å": {"Ni–Sb": 2.51, "Sb–Sb": 3.01, "Sc–Ni": 3.02}, "neighbours": {"Sc": "4 Ni at 3.02 Å and 8 Sb (4 at 3.12 and 4 at 3.17 Å)", "Ni": "4 Sb at 2.51 Å, 4 Ni at 3.01 Å and 4 Sc at 3.02 Å [distorted cuboctahedron]", "Sb1": "4 Sb at 3.01 Å and 4 Sc at 3.17 Å", "Sb2": "4 Ni at 2.51 Å and 4 Sc at 3.12 Å"}, "lowest_mixture_of_other_formulas": [{"formula": "ScNiSb", "space_group": "F-43m", "share_of_atoms": 0.75, "formation_energy_eV_per_atom": -0.986, "structure_is_from": "the Materials Project"}, {"formula": "Sb", "share_of_atoms": 0.25}], "energy_above_that_mixture_meV_per_atom": 159}, "notes_on_the_results": {"notes": ["No lower state came from starting with parallel or opposed spins."]}, "run_times": {"relaxation_and_ground_state": ["The learned potential PET-OMat, first guess at the structure, which DFT may not use (8 atoms): 7 s on 4 vCPUs (AMD EPYC).", "r²SCAN single point, 10 runs: from 8 s (8 atoms, 196 k-points, light settings) to 30 s (16 atoms, 98 k-points, spin-polarised, light settings) on 4 vCPUs (Intel Xeon), summing to 2.9 min.", "r²SCAN single point, 2 runs (16 atoms, spin-polarised, light settings): 18 s (100 k-points) and 23 s (96 k-points) on 16 vCPUs (Intel Xeon).", "r²SCAN relaxation (8 atoms, 216 k-points, 5 steps): 24 s on 4 vCPUs (Intel Xeon).", "r²SCAN relaxation (8 atoms, 512 k-points, 4 steps): 10 s on 16 vCPUs (Intel Xeon).", "r²SCAN single point with band energies (8 atoms, 294 k-points, bands at 144 k-points): 25 s on 4 vCPUs (Intel Xeon).", "r²SCAN single point with density of states (8 atoms, 128 k-points, 1,024-point k-mesh for the density of states): 23 s on 4 vCPUs (Intel Xeon).", "r²SCAN+SOC single point with density of states (8 atoms, 128 k-points, 1,024-point k-mesh for the density of states): 23 s on 16 vCPUs (Intel Xeon).", "Together these used 37 vCPU-minutes."]}}